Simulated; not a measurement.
{"formula": "Tm5Si2Sb2", "space_group": "Cmce", "property": "orbital make-up of the electronic states", "method": {"name": "r²SCAN, with Löwdin's projections of the states", "program": "our DFT code", "known_error": "In our tests on 61 crystals, our DFT code and VASP agreed within 0.05 eV on a centre and 1 point on a share nine times in ten, but another choice of orbitals often changes a share by 10 to 60% of itself, and typically moves a centre by 0.1 eV, or by 0.3 for an early metal's d and 0.7 for a metal's p."}, "notes": ["Our DFT code projects the states on free atoms' orbitals, made orthogonal by Löwdin's method, and our own script averages over energy, so counts and shares are approximate.", "A shell's centre is the mean energy of the middle 80% of its filled states, over all its element's atoms, and its marks are the means around their 10% and 90% points. Its count includes its share of the bonds, so a formally empty shell has one too.", "Energies are from the Fermi level, and states are counted down to −17 eV. A shell may have gaps between its marks, so its centre is a mean and needn't be a level. Weight in a distant band can pull a mark far out, and the centre too.", "Densities of states are of both spins, and are converged to about 5%, except beside narrow peaks and in dips. Those at the Fermi level are averaged over about 0.1 eV, so beside a steep edge they take in its tail.", "The rest of the states lies in shells that aren't named, such as most elements' outer s, or in no orbital, as between the atoms. Most metals' empty p shells aren't projected on, so their neighbours' counts and shares take in part of that weight.", "The d shell of Tm is wide enough to take in part of the neighbours' states, so its weight in the filled states and at the Fermi level can be too high.", "These states are calculated without spin–orbit coupling, which would split Sb 5p.", "The remaining notes are on the crystal's structure and ground state.", "Tm is calculated as trivalent, with its 4f electrons held in the core, so their moment and levels are left out. Its PAW file is pslibrary's, regenerated with an added f projector that was set by agreement with VASP.", "The ground state's values with spin–orbit coupling are our DFT code's without it, plus the changes that VASP finds in r²SCAN, since our DFT code can't add it with our PAW files that hold 4f electrons in the core."], "values": {"filled_shells": {"Tm 5d": {"electrons_per_atom": 2.1, "centre_eV": -2.73, "lower_mark_eV": null, "upper_mark_eV": -0.5}, "Si 3p": {"electrons_per_atom": 3.1, "centre_eV": -2.63, "lower_mark_eV": -4.7, "upper_mark_eV": -1.3}, "Sb 5s": {"electrons_per_atom": 1.5, "centre_eV": -9.94, "lower_mark_eV": -10.5, "upper_mark_eV": -8.1}, "Sb 5p": {"electrons_per_atom": 3.8, "centre_eV": -3.04, "lower_mark_eV": -4.6, "upper_mark_eV": -1.6}}, "states_at_the_fermi_level_per_eV_per_atom": 0.58, "mean_states_per_eV_per_atom_in_ranges_from_the_fermi_level": {"−1.5 to 0 eV": 0.3, "−0.3 to 0 eV": 0.38, "0 to 0.3 eV": 0.79, "0 to 1.5 eV": 0.62}, "shares_at_the_fermi_level_percent": {"Tm 5d": 86, "Si 3p": 3, "Sb 5p": 2, "the rest": 8}, "states_at_the_fermi_level_per_eV_per_atom_of_its_element": {"Tm 5d": 0.9, "Si 3p": 0.091, "Sb 5s": 0.009, "Sb 5p": 0.064}}, "structure": {"cell": {"a": 14.833, "b": 7.727, "c": 7.749}, "sites": [["Tm", "4a", 0, 0, 0], ["Tm", "16g", 0.1249, 0.1641, 0.336], ["Si", "8f", 0, 0.1349, 0.6338], ["Sb", "8d", 0.2051, 0, 0]], "relaxed_in": "r²SCAN", "starting_structure": "a measured one from the Crystallography Open Database"}, "ground_state": {"method": "r²SCAN", "program": "our DFT code", "energy_above_hull_meV_per_atom": 0, "magnetic_order_without_4f_moments": "none"}, "notes_on_the_results": {"notes": ["Part of Tm 5d lies far down, among the s bands, which pull its lower mark down to −7.5 eV, so that isn't given as a value.", "Within 1.5 eV of the Fermi level the density of states, per eV and atom and averaged over about 0.1 eV, is highest (0.83) at +0.15 eV. Within 1.5 eV of the Fermi level it is lowest (0.13) at −1.15 eV."]}, "run_times": {"this_property": ["Our DFT code, r²SCAN single point with density of states (18 atoms, 5×5×5 k-mesh, 900-point k-mesh for the density of states): 62 s on 16 vCPUs (AMD EPYC)."]}}